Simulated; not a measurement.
{"title": "Diffusion of Pt through NiSi₂, by Si vacancies", "series": ["Guests in NiSi₂, on the Si site", "Pt in silicides, on a non-metal's site"], "method": "Plane-wave PAW DFT in our DFT code, in a neutral periodic cell of the ideal crystal, of fixed size, at 0 K, with no zero-point energy or spin–orbit coupling. The learned potential PET-MAD-S 1.6 proposed starting structures, and gives none of the values. r²SCAN relaxed them with quicker settings: a 2×2×2 k-mesh, a smearing of 0.2 eV, coarser grids, larger cores for a host's late metals, and plane waves that fade out around 390 eV. r²SCAN's energies are single points at those structures, on a 5×5×5 mesh (interpolated from a coarser one) with that cutoff at 570 eV and a search for lower electronic and magnetic states, and are extrapolated from a smearing of 0.1 eV to none. PBEsol, RPBE and optB86b-vdW gave single points on the coarse mesh, with spin only where r²SCAN has moments and with those structures stretched to each one's own lattice, and take r²SCAN's correction for the mesh.", "search": "The potential found 16 forms and tried 60 paths between them. r²SCAN then made 19 relaxations, screened the saddles that could matter by single points, and made 11 climbing-image elastic bands, from bent starts. No saddle's vibrations were calculated. The search allows one vacancy, within 4.9 Å of the guest, and at most one host atom on a wrong site, so it leaves out clusters of vacancies. This is diffusion through the perfect lattice, while in a real film grain boundaries are often much faster.", "definitions": "The migration barrier is the highest saddle of the lowest path found on which the guest can travel without end, over the defect's lowest form. The pair has to travel as a whole, so the vacancy must also get round the guest, or leave it and come back. A binding energy is positive where the two attract. The activation energies are the highest saddle over the lone guest on its site, with and without the cost of making the vacancy, and hold at low temperature while few guests are paired. But where a vacancy costs less than the binding energy, most guests on these sites are paired in equilibrium, so the one with equilibrium vacancies counts from the pair, and equals the migration barrier. Clusters aren't allowed for. A guest that prefers another sort of site has to pay that difference too. A removed host atom goes to a reservoir at either of two limits. Each is where the host meets that pure element (face-centred cubic Ni; diamond-cubic Si) or, if that comes first, where the other element's vacancies cost nothing. Each method has its own limits, which are named as in r²SCAN. These are outer bounds, which ignore antisites, the host's other compounds and any that the guest would form. A relaxation volume is by how much the defect would swell a free crystal, and directions are on the conventional cell's three axes.", "known_errors": "Against measurements, the main method's activation energies with equilibrium vacancies, taken at a pure element's chemical potential or midway between the two and not at these records' narrower limits, were 51% off on average (2.25 eV, and at worst 101% too high, for Mo in MoSi₂) for 10 cases in TiC, ZrC, NbC, NiAl, MoSi₂, TiSi₂, CoSi₂ and TiN, and 9 were too high. That misses our mark for the values. The other functionals erred alike. The cell's size and the search's limits explain a part. The rest, which wasn't tested, is probably that real samples are off stoichiometry, and diffuse by clusters of defects or along boundaries. So diffusion in a real film may be many decades faster. The barrier wasn't checked apart from the other terms. In tests, a final mesh 1.6 times as dense moved 9 barriers by 0.01 eV on average (0.4% of their size, and 0.03 eV at most), and 21 vacancies' formation energies by 0.03 eV on average (1.4% of their size, and 0.13 eV at most). Cells of twice the size moved 14 barriers by 0.09 eV on average (3.0% of their size, and 0.39 eV at most), and 12 vacancies' formation energies by 0.07 eV on average (2.3% of their size, and 0.29 eV at most). VASP in our DFT code's place moved 7 barriers by 0.01 eV on average (0.3% of their size, and 0.02 eV at most), and 4 vacancies' formation energies by 0.01 eV on average (0.3% of their size, and 0.02 eV at most). The search can miss a lower path or form. Of 53 routes that a test searched again, twice as hard and with other potentials, 4 ended with a saddle or a resting form over 0.1 eV lower, and 2 with one that much higher, by up to 23% of the barrier. Binding energies are less sure in proportion. The denser mesh moved 7 of them by 0.03 eV on average (9% of their size, and 0.06 eV at most), and the larger cells moved 10 by 0.04 eV (10%, and 0.14 eV at most).", "doubts": ["Some of these results are doubtful; see the notes after them."], "host": {"name": "NiSi₂", "structure": "fluorite", "space_group": "Fm-3m (225)", "r²SCAN lattice constants, Å": [5.386, 5.386, 5.386], "r²SCAN bulk modulus, GPa": 161, "supercell": "192 sites, at least 15.23 Å from their images", "formation energy, eV per atom": {"r²SCAN": -0.35, "PBEsol": -0.45, "RPBE": -0.31, "optB86b-vdW": -0.33}, "r²SCAN mean Bader charges, e": {"Ni": -0.97, "Si": 0.49}, "r²SCAN chemical potentials, in eV from the pure elements'": {"Ni-rich (where Si vacancies cost nothing)": {"Ni": -0.71, "Si": -0.17}, "Si-rich": {"Ni": -1.05, "Si": 0.0}}}, "values": {"migration barrier, eV": {"r²SCAN": 1.91, "PBEsol": 1.81, "RPBE": 1.47, "optB86b-vdW": 1.64}, "vacancy's formation energy, eV": {"against pure Si": {"r²SCAN": 0.17, "PBEsol": 0.71, "RPBE": 0.58, "optB86b-vdW": 0.56}, "Ni-rich (where Si vacancies cost nothing)": {"r²SCAN": 0.0, "PBEsol": 0.03, "RPBE": 0.11, "optB86b-vdW": 0.07}, "Si-rich": {"r²SCAN": 0.17, "PBEsol": 0.71, "RPBE": 0.58, "optB86b-vdW": 0.56}}, "activation energy with equilibrium vacancies, eV": {"Ni-rich (where Si vacancies cost nothing)": {"r²SCAN": 2.16, "PBEsol": 2.14, "RPBE": 1.86, "optB86b-vdW": 2.01}, "Si-rich": {"r²SCAN": 2.32, "PBEsol": 2.82, "RPBE": 2.33, "optB86b-vdW": 2.5}}, "binding energy of the lowest pair, eV": {"r²SCAN": -0.24, "PBEsol": -0.3, "RPBE": -0.27, "optB86b-vdW": -0.3}, "activation energy at a fixed concentration of vacancies, eV": {"r²SCAN": 2.16, "PBEsol": 2.11, "RPBE": 1.74, "optB86b-vdW": 1.94}, "r²SCAN binding energy of a pair 4.66 Å apart, eV": -0.24, "the path's highest hop that moves the guest": {"in which": "the guest moves 2.15 Å", "its top over the lowest pair, eV": {"r²SCAN": 1.28, "PBEsol": 0.96, "RPBE": 0.7, "optB86b-vdW": 0.81}}, "directions": "That barrier is for travel in all three dimensions.", "agreement": "r²SCAN, PBEsol, RPBE and optB86b-vdW put the migration barrier from 1.47 to 1.91 eV, a spread of 23% of r²SCAN's value."}, "rates": {"about": "Each is log₁₀ of a rate in s⁻¹, as ν exp(−E/kT) with that functional's energy. ν is 6.2 THz, the frequency in a sine-shaped well of the limiting hop's r²SCAN height, length and mass. That leaves out the entropy and the number of equivalent hops, which can add two or more decades, and an error of 0.1 eV is 0.75 decades at 400 °C.", "one pair's passages over the highest saddle": {"100 °C": {"r²SCAN": -13.0, "PBEsol": -11.7, "RPBE": -7.1, "optB86b-vdW": -9.3}, "400 °C": {"r²SCAN": -1.5, "PBEsol": -0.8, "RPBE": 1.8, "optB86b-vdW": 0.5}, "800 °C": {"r²SCAN": 3.8, "PBEsol": 4.3, "RPBE": 5.9, "optB86b-vdW": 5.1}}}, "the lowest form, in r²SCAN": {"form": "The guest is on a site of Si, 0.0 Å from its centre. Empty site: Si (4.7 Å from the guest).", "guest's nearest atoms' distances, Å": {"Si": [2.56, 2.57, 2.57, 2.57, 2.57, 2.58], "Ni": [2.57, 2.57, 2.57, 2.57]}, "guest's Bader charge, e": -0.98, "guest's Bader volume, Å³": 19.6, "guest's moment, μB": 0.0, "relaxation volume, Å³": -9.6, "atoms around the guest (x y z from it, Å)": "Si -2.56 0.00 0.00; Si 0.01 -2.57 0.00; Si 0.01 0.01 -2.57; Ni -1.47 1.49 1.48; Ni 1.49 -1.48 1.48; Ni 1.49 1.48 -1.48; Ni -1.48 -1.49 -1.49; Si 0.02 0.02 2.57; Si 0.02 2.57 0.02; Si 2.58 0.02 0.02"}, "the highest saddle, in r²SCAN": {"on a hop in which": "an atom of Si moves 2.67 Å", "that atom's nearest atoms' distances, Å": {"Ni": [2.2, 2.51], "Pt": [2.29], "Si": [2.52, 2.55]}, "guest's nearest atoms' distances, Å": {"Si": [2.29, 2.33, 2.34, 2.34, 2.36, 2.49], "Ni": [2.63]}, "guest's Bader charge, e": -2.48, "guest's Bader volume, Å³": 25.2, "guest's moment, μB": 0.0, "relaxation volume, Å³": -2.1, "atoms around the guest (x y z from it, Å)": "Si -0.37 -0.92 -2.06; Si -1.42 -1.47 1.13; Si 1.49 1.41 1.13; Si -1.41 1.43 1.20; Si 1.49 -1.45 1.11; Si -1.18 1.43 -1.66; Ni 1.31 1.39 -1.81; Ni -2.72 -0.02 2.46"}, "path": {"about": "Energies here are r²SCAN's with the quicker settings, over form A, which is the lowest with the final ones. These hops can be repeated without end, and each round advances the guest by 3.3 Å along [-1 2 -1] on average.", "forms": {"A": {"energy, eV": 0.0, "form": "The guest is on a site of Si, 0.0 Å from its centre. Empty site: Si (4.7 Å from the guest)."}, "B": {"energy, eV": 0.27, "form": "The guest is on a site of Si, 0.02 Å from its centre. Empty site: Si (3.8 Å from the guest)."}, "C": {"energy, eV": 0.43, "form": "The guest is on a site of Si, 0.2 Å from its centre. Empty or shared site: Ni (2.1 Å from the guest). An atom of Ni (3.5 Å from the guest) stands on a site of Si."}, "D": {"energy, eV": 0.38, "form": "The guest is on a site of Ni, 0.08 Å from its centre. Empty or shared site: Si (2.3 Å from the guest). An atom of Ni (2.6 Å from the guest) stands on a site of Si."}, "E": {"energy, eV": 0.96, "form": "The guest is on a site of Ni, 0.07 Å from its centre. Empty or shared site: Si (2.4 Å from the guest). An atom of Ni (2.7 Å from the guest) stands on a site of Si."}}, "hops": [{"from": "A", "to": "B", "in which": "an atom of Si moves 2.49 Å", "top, eV": 1.53}, {"from": "B", "to": "C", "in which": "an atom of Ni moves 2.19 Å", "top, eV": 1.02}, {"from": "C", "to": "D", "in which": "the guest moves 2.15 Å", "top, eV": 1.36}, {"from": "D", "to": "E", "in which": "an atom of Si moves 2.67 Å", "top, eV": 1.94}, {"from": "E", "to": "D", "in which": "an atom of Si moves 2.67 Å", "top, eV": 1.94}, {"from": "D", "to": "C", "in which": "the guest moves 2.15 Å", "top, eV": 1.36}, {"from": "C", "to": "B", "in which": "an atom of Ni moves 2.19 Å", "top, eV": 1.02}, {"from": "B", "to": "A", "in which": "an atom of Si moves 2.49 Å", "top, eV": 1.53}]}, "notes_on_the_results": {"doubts": ["With the quicker settings r²SCAN also found a structure 0.16 eV under the lowest pair, in which the defect has come apart or disordered the host. It isn't counted.", "In r²SCAN the guest and a vacancy on the Si sites still repel by 0.24 eV when 4.66 Å apart. If that comes from the cell's size, that site's solution, binding and activation energies are off by up to as much.", "A host atom's hop limits the path, and atoms can take wrong sites well under its top. Cycles with two host atoms on wrong sites weren't tried, so the barrier is an upper bound."]}, "run_times": ["r²SCAN relaxation of the perfect supercell, in our DFT code (192 atoms): 103 s on 16 vCPUs (AMD EPYC).", "r²SCAN single points at the full cutoff, on the fine mesh with a search for lower electronic states, and on the coarse mesh, in our DFT code, 7 runs (191 to 192 atoms): 73 to 89 s each on one H100.", "single points in PBEsol, RPBE, optB86b-vdW, in our DFT code, 4 runs (191 to 192 atoms): 13 to 48 s each on one H100.", "relaxations of a reference crystal or molecule in each functional, in our DFT code, 8 runs (1 to 8 atoms): 11 to 32 s each on 8 vCPUs (AMD EPYC, AMD EPYC 9755, Intel Xeon Platinum 8488C).", "a search for forms and paths with the learned potential PET-MAD-S 1.6, which only proposes structures (191 atoms): 2,241 s on 16 vCPUs (AMD EPYC).", "a stretch of the search for the lowest path, which is many r²SCAN relaxations and elastic bands, in our DFT code (191 atoms): 357 s on one H100.", "a search for single sites' forms with the learned potential PET-MAD-S 1.6, which only proposes structures, 2 runs (191 to 192 atoms): 122 to 417 s each on 8 vCPUs (AMD EPYC, Intel Xeon).", "r²SCAN relaxations of one site, in our DFT code, 2 runs (191 to 192 atoms): 142 to 251 s each on 8 vCPUs (AMD EPYC, AMD EPYC 9755)."]}